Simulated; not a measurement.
{"formula": "KNa2IrCl6", "space_group": "R3", "property": "refractive index and optical absorption", "method": {"name": "r²SCAN+rVV10 by independent particles, moved to HSE06's gap, without excitons, local fields, phonons or spin–orbit coupling", "program": "dft", "known_error": "In our tests on 54 crystals with direct gaps over 1.2 eV, it missed the refractive index measured below the gap by 3% on average, while Abbe numbers were about a quarter too high, and absorption near the edge was often only half the measured."}, "notes": ["If p, d or f levels of Ir form a band edge, spin–orbit coupling mixes them, which can brighten a weak or forbidden transition, though not one that parity forbids.", "If this gap lies between the filled and the empty d levels of Ir, excitations within that shell can absorb light far below it.", "The onsets share the error of HSE06's gap. We have no test on such crystals, and in our tests on nine compounds of Pd, Pt or Ir without moments, none an oxide, fluoride or chloride, HSE06 missed the measured gap by 0.3 eV on average, either way.", "Coordinates of k are in the reciprocal axes of the conventional cell.", "The remaining notes are on the crystal's structure and ground state.", "In our tests on compounds of Rh, Ir, Pd, Pt or Au with oxygen or a halogen, the gap in r²SCAN+rVV10 was typically 30 to 50% narrower than HSE06's, which may itself be too wide.", "With spin–orbit coupling a gap in r²SCAN+rVV10 is usually too narrow, so it needn't be nearer the real one than the gap without."], "caution": "Some of these results are doubtful; see the notes after them.", "values": {"refractive_index_at_long_wavelengths": 1.76, "electronic_permittivity": 3.08, "refractive_index_at_589_nm": 1.79, "refractive_index_at_589_nm_by_polarisation": {"across c": 1.79, "along c": 1.8}, "birefringence_at_long_wavelengths": 0.007, "birefringence_at_589_nm": 0.009, "abbe_number": 30, "onset_of_direct_absorption_at_1_per_μm_eV": 3.85, "onset_above_band_gap_eV": 0.04, "onset_of_direct_absorption_at_10_per_μm_eV": 4.01, "direct_absorption_at_589_nm_per_μm": 0, "efficiency_of_an_ideal_solar_cell_0.5_μm_thick_by_direct_absorption_percent": 0.2}, "structure": {"cell": {"a": 6.826, "c": 18.482}, "sites": [["K", "3a", 0, 0, 0], ["Na", "3a", 0, 0, 0.1905], ["Na", "3a", 0, 0, 0.7075], ["Ir", "3a", 0, 0, 0.5135], ["Cl", "9b", 0.0481, 0.3771, 0.1076], ["Cl", "9b", 0.0684, 0.6858, 0.2566]], "relaxed_in": "r²SCAN+rVV10", "starting_structure": "a calculated one from the Alexandria database"}, "ground_state": {"method": "r²SCAN+rVV10", "program": "dft", "energy_above_hull_meV_per_atom": 58, "magnetic_order": "none"}, "notes_on_the_results": {"notes": ["Every transition is moved up by 1.23 eV, which makes the least direct gap 3.81 eV, as in HSE06. That is also its band gap.", "The transition across r²SCAN+rVV10's least direct gap, at the zone-boundary point k = (0, 0.5, 1), is forbidden or nearly so: its Kane energy 2|p|²/m is under 0.01 eV. The first transition at that point whose mean Kane energy is 1 eV or more lies 2.20 eV higher.", "The polarisations' onsets lie close together: their spread, from where one reaches 1 per μm to where all do, is 0.05 eV.", "Up to 11 eV, the mean ε₂, smoothed by 0.1 eV, has peaks of 0.76 at 4.1 eV, 4.5 at 6.1 eV, 8.5 at 7.6 eV and 1.7 at 8.3 eV.", "Spin–orbit coupling, which is left out, narrows the least direct gap by 0.16 eV, and may move the onsets by as much."]}, "run_times": {"this_property": ["HSE06 single point with band energies (10 atoms, 50 k-points, bands at 2 k-points): 31 s on 16 vCPUs (Intel Xeon).", "r²SCAN+rVV10 single point with independent-particle optics (10 atoms, 4×4×4 k-mesh, 94 bands, k·p interpolation between the k-points): 56 s on 4 vCPUs (Intel Xeon).", "r²SCAN+rVV10 single point with independent-particle optics (10 atoms, 4×4×4 k-mesh, 1 k-point for the optics, 26 empty bands): 38 s on 4 vCPUs (Intel Xeon).", "Together these used 15 vCPU-minutes."]}}